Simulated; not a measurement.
{"formula": "AuInS", "space_group": "P2_1/c", "property": "refractive index and optical absorption", "method": {"name": "r²SCAN by independent particles, moved to HSE06's gap, without excitons, local fields, phonons or spin–orbit coupling", "program": "dft", "known_error": "In our tests on 54 crystals with direct gaps over 1.2 eV, it missed the refractive index measured below the gap by 3% on average, while Abbe numbers were about a quarter too high, and absorption near the edge was often only half the measured."}, "notes": ["If p, d or f levels of Au form a band edge, spin–orbit coupling mixes them, which can shrink the spread between polarisations.", "The onsets share the error of HSE06's gap. In our tests on 150 semiconductors to which it gave 1 to 4 eV, HSE06 missed the measured gap by 0.3 eV on average, and was up to about 1 eV too narrow in ionic ones.", "Coordinates of k are in the reciprocal axes of the conventional cell.", "The remaining notes are on the crystal's structure and ground state.", "The gap in r²SCAN is typically 20 to 30% too narrow, by our tests."], "caution": "Some of these results are doubtful; see the notes after them.", "structure": {"cell": {"a": 6.608, "b": 6.419, "c": 7.206, "beta": 114.58}, "sites": [["Au", "4e", 0.2342, 0.2417, 0.2561], ["In", "4e", 0.3674, 0.6139, 0.1963], ["S", "4e", 0.1397, 0.6263, 0.8017]], "relaxed_in": "r²SCAN", "starting_structure": "a calculated one from the Alexandria database"}, "values": {"refractive_index_at_long_wavelengths": 3.42, "electronic_permittivity": 11.7, "refractive_index_at_589_nm": 4.38, "refractive_index_at_589_nm_by_polarisation": {"nearly perpendicular to the ab plane": 3.18, "along b": 4.92, "at 5° from a": 4.85}, "birefringence_at_long_wavelengths": 0.979, "birefringence_at_589_nm": 1.746, "abbe_number": null, "onset_of_direct_absorption_at_1_per_μm_eV": 1.51, "onset_above_band_gap_eV": 0.13, "onset_of_direct_absorption_at_10_per_μm_eV": 1.87, "direct_absorption_at_589_nm_per_μm": 19, "efficiency_of_an_ideal_solar_cell_0.5_μm_thick_by_direct_absorption_percent": 28.2}, "ground_state": {"method": "r²SCAN", "program": "dft", "energy_above_hull_meV_per_atom": 42, "magnetic_order": "none"}, "notes_on_the_results": {"notes": ["Every transition is moved up by 0.28 eV, which makes the least direct gap 1.51 eV, as in HSE06. The band gap in HSE06 is 1.38 eV, and without phonons nothing is absorbed between the two.", "The transition across r²SCAN's least direct gap, at a point near k = (0.5, 0.33, −0.03), is allowed: its Kane energy 2|p|²/m is 2.36 eV, as a mean over polarisations.", "Some polarisation reaches 1 per μm at 1.51 eV, and at 1.72 eV all of them do, a spread of 0.21 eV. The first polarisation lies along b and the last nearly perpendicular to the ab plane, 90° apart.", "Up to 9 eV, the mean ε₂, smoothed, has peaks of 17 at 2.7 eV and 14 at 3.7 eV.", "Light of 589 nm lies above the direct gap, so the index there is the real part of a complex one, which we haven't tested and which can change fast with the wavelength. The mean index rises by 0.0653 from 656 to 486 nm, for an Abbe number of 51.8, which doesn't count, since the crystal absorbs at or near those wavelengths.", "Sunlight (AM1.5G) offers 33.5 mA/cm² above the band gap of 1.38 eV, of which a film 500 nm thick on a mirror, with no reflection at its front, absorbs 28.3 by direct transitions. With only the radiative loss of a perfect absorber with that gap, a film's efficiency would be 28.2%."]}, "run_times": {"this_property": ["HSE06 single point with band energies (12 atoms, 64 k-points, bands at 7 k-points): 50 s on 16 vCPUs (AMD EPYC).", "r²SCAN single point with independent-particle optics, 2 runs (12 atoms, 72 k-points): 15 s (1 k-point for the optics, 18 empty bands) and 8.1 min (52 empty bands) on 4 vCPUs (AMD EPYC).", "Together these used 47 vCPU-minutes."]}}